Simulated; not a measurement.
{"step": "N2H4* → NH2NH* + H*", "covered_by": "tmm*, 3 in the cell, or 2.2 a nm²", "abbreviations": {"tmm": "trimethylenemethane, C4H6"}, "face": "Ru(10-15)", "about": "Part of a network of reactions for the thermal atomic layer deposition of Ru on itself. The slab was cut from the crystal at rev-vdW-DF2's lattice (a = 2.711, c = 4.276 Å), and is 7.2 Å thick, with its lowest 50% of atoms held. It has narrow (0001) terraces, between steps of both close-packed sorts. In rev-vdW-DF2's tests of this slab with Cl, CO and an adatom, a finer k-mesh than the energies' moved an energy of adsorption by up to 0.01 eV (0.6%), a wider cell (where the site was the same) by 0.01 eV (0.6%), and more held layers by 0.13 eV (7.0%), where the percentages are of those energies' mean size.", "method": "Plane-wave PAW DFT in our DFT code. rev-vdW-DF2 made the structures and vibrations, from starts that learned potentials proposed, and r²SCAN+rVV10, optB88-vdW and RPBE are single points on those structures. optB88-vdW is close kin to rev-vdW-DF2, so their agreement shows little. RPBE has no dispersion, so it binds large fragments too weakly, to the slab and to each other. A star marks what is adsorbed. Energies are electronic, with no zero-point energy unless they say so. PET-MAD ran with D3 dispersion. The slab is Ru80, with its lowest 40 atoms held, in a cell of 1.35 nm² by 22.5 Å, with a dipole correction. Its k-mesh is 2×2 shifted for structures and 3×3 for energies, which are extrapolated from a Gaussian smearing of 0.2 eV. Each energy had a search for lower electronic states. rev-vdW-DF2's also tested for a magnet, and the other methods have spin only where it found one. In a bond or a structure the slab's atoms are marked (s) and the layer's (l), and z is from the slab's highest atom under the layer alone. Atoms count as bonded within 1.22 times the sum of their covalent radii plus 0.1 Å, and hollows of different stacking aren't told apart. Wavenumbers are with the slab held still, so by the reduced mass the stretch of a bond to one of its atoms is too low, by up to about half where that atom is much the lighter. The layer is held still too, so the stretch of a heavy atom's bond to one of its light atoms can be several times too low. The layer's copies are spectators, and whatever the equation names is added to them. Every structure has that same count, which stay whole on the slab but are arranged anew, and its energy is taken against the layer alone, as its own search arranged it, which needn't be the lowest way. What is added can squeeze the spectators into the rest of a small cell, which can cost more than on a wide face at this coverage. Only a metal atom that is added, bare or in a complex, may bond to spectators, and not if one of its ligands is their like. Any other bond to one counts as another species, and so as another step. Whether such a layer would form, or last at a process's temperature, isn't tested here. Each reactant and product is at its lowest found, in a cell of its own with the whole layer.", "the_layer_alone_in_rev-vdW-DF2": {"copies_by_their_bonds": {"C to 1 Ru (×4)": 2, "C to 1 Ru (×3)": 1}}, "search": "The learned potential PET-MAD began 18 scans and 40 guesses with the bonds half made, tried tops in 64 further arrangements of the spectators, and refined the lowest. Another search began from a low pose of N2H4* that DFT had relaxed, and DFT also tried pulling that apart. DFT tried only the lowest few paths, and a lower one may exist. Moves between sites, of the spectators too, are taken to be faster than the step.", "known_errors": ["Against 15 barriers of small molecules on Ru, Rh, Ir and NiAl, derived from measurements (three are those of functionals that match molecular beams, one of them RPBE), the mean absolute error was 0.41 eV (46% of the mean size) in rev-vdW-DF2, 0.50 (55%) in r²SCAN+rVV10, 0.35 (39%) in optB88-vdW and 0.16 (18%) in RPBE. On average rev-vdW-DF2 put the 7 from the gas 0.56 eV (77%) too low, the 5 splittings on the surface 0.29 eV (31%) too low and the 3 recombinations 0.28 eV (22%) too high. In rev-vdW-DF2, 29 differences between them of over 0.2 eV (0.87 on average) were 58% off, and 86% had the right sign. So rev-vdW-DF2 missed our pass mark (0.2 eV and 25%, with differences under 50% off and 85% right in sign). RPBE met it. Trends between faces are barely tested. No measured case had a halogen, a precursor or a large ligand, or was on Mo or a silicide.", "That check is of clean faces. Among spectators only two values were checked, water's binding among O on Ru and CO's barrier to burning among O on Rh (with 0.44 of a layer, against the measured 0.5), and the mean absolute error was 0.18 eV (20% of the mean size) in rev-vdW-DF2, 0.33 (37%) in r²SCAN+rVV10, 0.18 (21%) in optB88-vdW and 0.27 (30%) in RPBE. These are too few for a pass.", "A lower arrangement may exist. A fragment that is no step's reactant has seldom had such a start.", "Of 161 random states and tops on covered faces, a search twice as long from another seed found one lower by over 0.1 eV for 29 (18%), by 1.12 eV at most, and only a higher one for 25. It found one for 1 of the 2 that had none.", "In 14 random cases with no spin in the narrower cells, VASP's r²SCAN+rVV10 gave the saddles' heights over their two ends within 0.008 eV of this program's on average (1.0% of their mean size), and 0.04 eV at worst."], "outcome": "The top is a saddle that was converged on DFT's forces, with a negative curvature along its mode. DFT relaxations from its two sides gave the structures before and after it. Those could stop at 0.05 eV/Å, so either may be a shelf and no true minimum.", "top_above_the_reactants_eV": {"covered": {"rev-vdW-DF2": 0.6, "r²SCAN+rVV10": 0.64, "optB88-vdW": 0.64, "RPBE": 0.72, "range": "0.12 eV, 18% of their mean size (0.04 eV without RPBE)"}, "clean": {"rev-vdW-DF2": 0.68, "r²SCAN+rVV10": 0.74, "optB88-vdW": 0.71, "RPBE": 0.81}}, "top_above_the_free_molecule_eV": {"covered": {"r²SCAN+rVV10": -1.32, "optB88-vdW": -1.18, "RPBE": -0.24, "signs": "agree"}, "clean": {"rev-vdW-DF2": -1.37, "r²SCAN+rVV10": -1.5, "optB88-vdW": -1.28, "RPBE": -0.39}}, "top_above_the_products_eV": {"covered": {"rev-vdW-DF2": 1.13, "r²SCAN+rVV10": 1.28, "optB88-vdW": 1.1, "RPBE": 1.01, "range": "0.27 eV, 24% of their mean size (0.18 eV without RPBE)"}, "clean": {"rev-vdW-DF2": 1.23, "r²SCAN+rVV10": 1.36, "optB88-vdW": 1.23, "RPBE": 1.21}}, "reaction_energy_eV": {"covered": {"rev-vdW-DF2": -0.54, "r²SCAN+rVV10": -0.63, "optB88-vdW": -0.45, "RPBE": -0.28, "range": "0.35 eV, 74% of their mean size (0.18 eV without RPBE)", "signs": "agree"}, "clean": {"rev-vdW-DF2": -0.56, "r²SCAN+rVV10": -0.62, "optB88-vdW": -0.52, "RPBE": -0.41}}, "rise_of_the_top_from_the_clean_face_eV": {"r²SCAN+rVV10": 0.18, "optB88-vdW": 0.11, "RPBE": 0.15, "signs": "agree"}, "rates": {"about": "By transition-state theory, at kT/h over the highest in free energy of the top and the two sides, with no tunnelling, diffusion or count of equivalent paths. Where two fragments meet, a constant is per site, and is to be multiplied by both coverages. The adsorbate's atoms vibrate harmonically on a rigid slab, with imaginary modes and those under 50 cm⁻¹ raised to that, which understates the entropy of what is loosely bound. They leave out the layer's own vibrations and the entropy of its arrangements.", "°C": [200, 300, 400], "forward": {"rev-vdW-DF2_zero_point_change_to_the_top_eV": -0.24, "rev-vdW-DF2_prefactor_over_the_top_at_300_°C_per_s": "7.7e+12", "log10_rate_constant_per_s": {"rev-vdW-DF2": [9.0, 9.8, 10.3], "r²SCAN+rVV10": [8.5, 9.4, 10.0], "optB88-vdW": [8.5, 9.4, 10.0], "RPBE": [7.7, 8.6, 9.4], "range": [1.3, 1.2, 0.9], "range_without_RPBE": [0.5, 0.4, 0.3]}}, "backward": {"rev-vdW-DF2_zero_point_change_to_the_top_eV": -0.1, "rev-vdW-DF2_prefactor_over_the_top_at_300_°C_per_s": "4.0e+13", "log10_rate_constant_per_s": {"rev-vdW-DF2": [2.6, 4.6, 6.0], "r²SCAN+rVV10": [1.0, 3.3, 4.9], "optB88-vdW": [2.9, 4.9, 6.2], "RPBE": [3.9, 5.6, 6.9], "range": [2.9, 2.3, 2.0], "range_without_RPBE": [1.9, 1.6, 1.3]}}, "from_the_gas": {"about": "Of an ideal gas that is trapped at every collision, and then either leaves or takes this step, on 15 sites a nm². It assumes a free way to where the path begins, which may be a ready hole in the layer, so the real chance may be orders of magnitude lower.", "collisions_per_site_and_s_at_10_Pa": [14000.0, 13000.0, 12000.0], "log10_chance_per_collision_if_the_way_in_is_free": {"rev-vdW-DF2": [0.0, 0.0, 0.0], "r²SCAN+rVV10": [0.0, 0.0, 0.0], "optB88-vdW": [0.0, 0.0, 0.0], "RPBE": [-0.2, -0.5, -0.8], "range": [0.2, 0.5, 0.8], "range_without_RPBE": [0.0, 0.0, 0.0]}}}, "in_rev-vdW-DF2": {"apart": {"N2H4*": "N to 1 Ru (×2)", "H*": "H to 2 Ru", "NH2NH*": "N to 2 Ru; N to 1 Ru"}, "along_the_path": {"before": {"eV_against_the_top_on_the_structures_mesh": -0.59, "parting_N4–H5_Å": 1.04, "bonded": "N to 1 Ru (×2)"}, "top": {"eV_against_the_top_on_the_structures_mesh": 0.0, "parting_N4–H5_Å": 1.51, "bonded": "N to 1 Ru (×2); H to 1 Ru"}, "after": {"eV_against_the_top_on_the_structures_mesh": -0.98, "parting_N4–H5_Å": 3.1, "bonded": "N to 1 Ru (×2); H to 3 Ru"}}, "at_the_top": {"bonds_to_the_slab_Å": {"N1–Ru(s)": [2.19], "N4–Ru(s)": [2.06], "H5–Ru(s)": [1.85]}, "own_bonds_Å": {"N1–H2": 1.03, "N1–H3": 1.03, "N1–N4": 1.44, "N4–H6": 1.03}, "bader_charge_e": -0.18, "bader_charges_e": {"N1": -0.69, "H2": 0.37, "H3": 0.38, "N4": -0.67, "H5": 0.08, "H6": 0.36}, "work_function_eV": {"the_layer_alone": 4.24, "with_it": 3.83}, "wavenumbers_cm-1": "1138i 95 146 178 353 408 455 537 753 899 967 1035 1189 1278 1533 3190 3333 3356", "to_the_nearest_spectators_Å": ["H5–H(l) 2.85", "H6–H(l) 3.60", "N1–C(l) 3.79"], "structure_Å": "N1 0.00 0.00 1.57; H2 -0.87 -0.56 1.53; H3 0.49 -0.15 2.46; N4 -0.27 1.39 1.34; H5 -1.33 1.36 0.25; H6 -0.72 1.85 2.14; Ru(s) 1.26 -0.51 -0.14; Ru(s) 0.95 2.14 -0.14; Ru(s) -1.34 1.93 -1.50; H(l) -3.48 0.53 1.91; H(l) -2.84 4.72 1.58; C(l) 1.90 -3.26 1.93"}}, "doubts": ["The barrier to getting through the layer from the gas has no estimate here, and may be what limits this step."], "notes_on_the_results": {"doubts": ["The top is taken against the reactant's rearranged layer too."]}, "run_times": ["a search for a fragment's layers with the learned potential PET-MAD (160 atoms): 4,257 s on 16 vCPUs (AMD EPYC).", "anneals by molecular dynamics, and relaxations with a learned potential, and not DFT (110 atoms): 30 s on one shared H100.", "relaxations with a learned potential, and not DFT (110 atoms): 2 s on one shared H100.", "rev-vdW-DF2 relaxation of a slab in our DFT code, 5 runs (110 atoms): 142 to 416 s each on 16 vCPUs (AMD EPYC).", "rev-vdW-DF2 single point on a slab in our DFT code, with a search for lower electronic states, 6 runs (110 to 116 atoms): 73 to 561 s each on 16 vCPUs (AMD EPYC, Intel Xeon).", "a search for a fragment's poses with the learned potential PET-MAD (86 atoms): 300 s on 16 vCPUs (Intel Xeon).", "a search for a step's saddles with the learned potential PET-MAD, 3 runs (86 to 116 atoms): 782 to 1,422 s each on 16 vCPUs (AMD EPYC, Intel Xeon).", "a search for a fragment's poses among spectators with the learned potential PET-MAD (116 atoms): 675 s on 16 vCPUs (Intel Xeon).", "rev-vdW-DF2 search for a saddle and its ends in our DFT code, with the learned potential PET-MAD choosing the steps, 3 runs (116 atoms): 837 to 4,596 s each on 16 vCPUs (AMD EPYC, Intel Xeon).", "r²SCAN+rVV10 single point on a slab in our DFT code, with a search for lower electronic states, 3 runs (110 to 116 atoms): 175 to 463 s each on 16 vCPUs (AMD EPYC, Intel Xeon).", "optB88-vdW single point on a slab in our DFT code, with a search for lower electronic states, 3 runs (110 to 116 atoms): 66 to 259 s each on 16 vCPUs (AMD EPYC, Intel Xeon).", "RPBE single point on a slab in our DFT code, with a search for lower electronic states, 3 runs (110 to 116 atoms): 63 to 130 s each on 16 vCPUs (AMD EPYC, Intel Xeon).", "rev-vdW-DF2 force constants of an adsorbate by finite differences in our DFT code (116 atoms): 2,923 s on 16 vCPUs (Intel Xeon)."]}